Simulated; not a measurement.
{"formula": "C6H12Cl2GeSe2", "space_group": "Cmc2_1", "property": "orbital make-up of the electronic states", "method": {"name": "r²SCAN+rVV10, with Löwdin's projections of the states", "program": "our DFT code", "known_error": "In our tests on 61 crystals, our DFT code and VASP agreed within 0.05 eV on a centre and 1 point on a share nine times in ten, but another choice of orbitals often changes a share by 10 to 60% of itself, and typically moves a centre by 0.1 eV, or by 0.3 for an early metal's d and 0.7 for a metal's p."}, "notes": ["Our DFT code projects the states on free atoms' orbitals, made orthogonal by Löwdin's method, and our own script averages over energy, so counts and shares are approximate.", "A shell's centre is the mean energy of the middle 80% of its filled states, over all its element's atoms, and its marks are the means around their 10% and 90% points. Its count includes its share of the bonds, so a formally empty shell has one too.", "Energies are from the valence-band top, and states are counted down to −12 eV, or −17 for Ge 4s, Ge 4p, C 2p, Se 4p and Cl 3p. A shell may have gaps between its marks, so its centre is a mean and needn't be a level. Weight in a distant band can pull a mark far out, and the centre too.", "The shares of the highest filled and the lowest empty state are means over any states that are degenerate with them. Those within 0.3 eV can differ, since a flatter band nearby can outweigh that state.", "The rest of the states lies in shells that aren't named, such as most elements' outer s, or in no orbital, as between the atoms.", "These states are calculated without spin–orbit coupling, which would split Se 4p.", "The remaining notes are on the crystal's structure and ground state.", "The gap in r²SCAN+rVV10 is typically 20 to 30% too narrow, by our tests."], "values": {"filled_shells": {"Ge 4s": {"electrons_per_atom": 1.8, "centre_eV": -6.6, "lower_mark_eV": -11.6, "upper_mark_eV": -1.2}, "Ge 4p": {"electrons_per_atom": 1.8, "centre_eV": null, "lower_mark_eV": null, "upper_mark_eV": -1.1}, "C 2p": {"electrons_per_atom": 3.3, "centre_eV": null, "lower_mark_eV": null, "upper_mark_eV": -3.8}, "H 1s": {"electrons_per_atom": 0.7, "centre_eV": -6.43, "lower_mark_eV": -10.7, "upper_mark_eV": -3.6}, "Se 4p": {"electrons_per_atom": 3.9, "centre_eV": -3.59, "lower_mark_eV": null, "upper_mark_eV": -0.7}, "Cl 3p": {"electrons_per_atom": 5.5, "centre_eV": -3.44, "lower_mark_eV": -5.6, "upper_mark_eV": -2.4}}, "shares_within_0.3_eV_of_the_valence_band_top_percent": {"Se 4p": 70, "Ge 4s": 9, "Ge 4p": 9, "C 2p": 4, "H 1s": 4, "Cl 3p": 2, "the rest": 2}, "shares_within_0.3_eV_of_the_conduction_band_bottom_percent": {"Ge 4p": 45, "Se 4p": 13, "Cl 3p": 9, "C 2p": 8, "H 1s": 4, "Ge 4s": 3, "the rest": 18}, "shares_of_the_highest_filled_state_percent": {"Se 4p": 74, "Ge 4s": 9, "Ge 4p": 5, "C 2p": 5, "H 1s": 4, "Cl 3p": 2, "the rest": 2}, "shares_of_the_lowest_empty_state_percent": {"Ge 4p": 45, "Cl 3p": 11, "C 2p": 8, "Se 4p": 7, "H 1s": 5, "Ge 4s": 4, "the rest": 19}}, "structure": {"cell": {"a": 8.985, "b": 11.466, "c": 10.561}, "sites": [["Ge", "4a", 0, 0.0764, -0.003], ["C", "4a", 0, 0.2236, 0.5844], ["C", "4a", 0, 0.4255, 0.2939], ["C", "8b", 0.1446, 0.3796, 0.3491], ["C", "8b", 0.1447, 0.2846, 0.6169], ["H", "4a", 0, 0.1423, 0.6398], ["H", "4a", 0, 0.1959, 0.4852], ["H", "4a", 0, 0.4017, 0.1932], ["H", "4a", 0, 0.4791, 0.7974], ["H", "8b", 0.1504, 0.2845, 0.3481], ["H", "8b", 0.1475, 0.3112, 0.716], ["H", "8b", 0.2394, 0.2274, 0.5983], ["H", "8b", 0.2389, 0.413, 0.2948], ["Se", "8b", 0.1866, 0.4297, 0.5239], ["Cl", "4a", 0, 0.0931, 0.2169], ["Cl", "4a", 0, 0.2727, 0.9522]], "relaxed_in": "r²SCAN+rVV10", "starting_structure": "a measured one from the Crystallography Open Database"}, "ground_state": {"method": "r²SCAN+rVV10", "program": "our DFT code", "energy_above_hull_meV_per_atom": 98, "magnetic_order": "none"}, "notes_on_the_results": {"notes": ["Part of Ge 4p lies far down, among the s bands, which pull its lower mark down to −14.7 eV, and can pull its centre too, which comes out at −4.69 eV, so neither is given as a value.", "Part of C 2p lies far down, among the s bands, which pull its lower mark down to −11.1 eV, and can pull its centre too, which comes out at −6.37 eV, so neither is given as a value.", "Part of Se 4p lies far down, among the s bands, which pull its lower mark down to −8.4 eV, so that isn't given as a value."]}, "run_times": {"this_property": ["Our DFT code, r²SCAN+rVV10 single point with density of states (46 atoms, 48 k-points, 384-point k-mesh for the density of states): 1.9 min on 16 vCPUs (AMD EPYC)."]}}